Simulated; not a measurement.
{"material": "amorphous Ga₀.₆Nb₀.₄O₁.₉ on 4H-SiC", "family": "amorphous insulators on GaN and silicon carbide", "design": {"channel": "4H-SiC", "host": "Ga", "guest": "Nb", "share": 0.4, "nitrogen": 0}, "what": "one periodic stack of amorphous Ga₀.₆Nb₀.₄O₁.₉ and 4H-SiC(0001), with two interfaces", "formula": "Ga22Nb14C120H24O80Si120", "method": "Quenched from the melt with the learned potential PET-MAD, and partly relaxed in r²SCAN with the channel's inner planes held. The barriers use this stack's line-up, HSE06 edges for the channel, and dielectric-dependent PBE0 edges for the vibrating glass. The channel is two mirrored halves, whose backs are capped with hydrogen and face each other across a gap.", "check_against_measurements": {"summary": "Barriers for holes were compared with 18 photoemission values from three groups, mostly of simple oxides on GaN. A change of insulator within one group's values was 0.63 eV off, against 1.03 eV for predicting no change, but among the metal oxides alone it was hardly better than predicting no change. Barriers for electrons failed the same check (1.6 eV off, no better than no change), and oxynitrides, the interface's own dipole and the other properties are unchecked.", "properties": {"barrier for holes": {"bar": "missed, with an error in a change of 0.63 eV, where 0.5 was allowed and predicting no change gives 1.03", "least_change_taken_as_resolved": "0.65 eV"}}, "failed": {"barrier for electrons": "an error in a change of 1.63 eV, against a bar of 0.50 and 1.60 for predicting no change"}}, "known_limit": "Against 12 measured cases on GaN and SiC, ten of this method's conduction edges were within about 0.8 eV, as often high as low. MgO's was about 3 eV too low, and that of an oxide of Al and Ti 1.5 eV too high. So a change in the barrier for electrons between insulators was no better than predicting none.", "caveats": ["By our own rule, a cell is partly crystallised if its cations' strongest Bragg peak is over half a perfect crystal's. Glassy ones have 0.15 to 0.4 of it, and some lie between.", "The hybrid's gaps of these glasses can miss those of real films by about 2 eV either way. Silica's is 9.9 eV against a measured 8.9 (Afanas'ev and Stesmans, 2000), and MgO's barriers on GaN are 2.3 eV for holes and 0.1 for electrons, against a measured 1.2 and 2.8 (Supardan and colleagues, 2019)."], "quench_ps": 13.8, "partly_crystallised": false, "strongest_bragg_peak_of_the_cations": 0.26, "barriers_ev": {"electrons": -0.22, "holes": 2.759}, "r2scan_gap_at_one_k_point_ev": 1.717, "largest_force_left_ev_angstrom": 0.098, "structure_from_learned_potential": {"lattice_angstrom": [[9.228, 5.328, 0.0], [-9.228, 5.328, 0.0], [0.0, 0.0, 47.509]], "sites_fractional": [["Si", 0.9969, 0.4972, 0.5762], ["Si", 0.166, 0.8355, 0.5777], ["Si", 0.9962, 0.9994, 0.5777], ["Si", 0.1657, 0.3339, 0.5762], ["Si", 0.3334, 0.666, 0.5766], ["Si", 0.3326, 0.1699, 0.5777], ["Si", 0.4983, 0.5014, 0.5763], ["Si", 0.6673, 0.8342, 0.5758], ["Si", 0.4992, 0.9967, 0.5765], ["Si", 0.6624, 0.3293, 0.5772], ["Si", 0.8263, 0.6626, 0.5783], ["Si", 0.8326, 0.1671, 0.5752], ["C", 0.1655, 0.6679, 0.5645], ["C", 0.333, 0.0022, 0.5645], ["C", 0.1647, 0.1656, 0.5643], ["C", 0.331, 0.499, 0.5631], ["C", 0.499, 0.8315, 0.5629], ["C", 0.4978, 0.3336, 0.5637], ["C", 0.6645, 0.6664, 0.5631], ["C", 0.833, 0.0001, 0.563], ["C", 0.6644, 0.1645, 0.5632], ["C", 0.8301, 0.498, 0.5641], ["C", 0.9969, 0.8317, 0.565], ["C", 0.0003, 0.3332, 0.5625], ["Si", 0.1664, 0.6672, 0.5243], ["Si", 0.3332, 0.0006, 0.5243], ["Si", 0.1663, 0.1663, 0.5241], ["Si", 0.333, 0.4998, 0.5237], ["Si", 0.4999, 0.8329, 0.5236], ["Si", 0.4995, 0.3332, 0.524], ["Si", 0.6663, 0.6665, 0.5238], ["Si", 0.8334, 0.9998, 0.5236], ["Si", 0.6661, 0.1662, 0.5238], ["Si", 0.8325, 0.4997, 0.5243], ["Si", 0.9993, 0.8328, 0.5246], ["Si", 0.0002, 0.3334, 0.5234], ["C", 0.1667, 0.5, 0.5107], ["C", 0.3333, 0.8333, 0.5107], ["C", 0.1667, 1.0, 0.5107], ["C", 0.3333, 0.3333, 0.5107], ["C", 0.5, 0.6667, 0.5107], ["C", 0.5, 0.1667, 0.5107], ["C", 0.6667, 0.5, 0.5107], ["C", 0.8333, 0.8333, 0.5107], ["C", 0.6667, 1.0, 0.5107], ["C", 0.8333, 0.3333, 0.5107], ["C", 0.0, 0.6667, 0.5107], ["C", 0.0, 0.1667, 0.5107], ["Si", 0.1667, 0.5, 0.4708], ["Si", 0.3333, 0.8333, 0.4708], ["Si", 0.1667, 1.0, 0.4708], ["Si", 0.3333, 0.3333, 0.4708], ["Si", 0.5, 0.6667, 0.4708], ["Si", 0.5, 0.1667, 0.4708], ["Si", 0.6667, 0.5, 0.4708], ["Si", 0.8333, 0.8333, 0.4708], ["Si", 0.6667, 1.0, 0.4708], ["Si", 0.8333, 0.3333, 0.4708], ["Si", 0.0, 0.6667, 0.4708], ["Si", 0.0, 0.1667, 0.4708], ["C", 0.1667, 0.6667, 0.4575], ["C", 0.3333, 0.0, 0.4575], ["C", 0.1667, 0.1667, 0.4575], ["C", 0.3333, 0.5, 0.4575], ["C", 0.5, 0.8333, 0.4575], ["C", 0.5, 0.3333, 0.4575], ["C", 0.6667, 0.6667, 0.4575], ["C", 0.8333, 0.0, 0.4575], ["C", 0.6667, 0.1667, 0.4575], ["C", 0.8333, 0.5, 0.4575], ["C", 0.0, 0.8333, 0.4575], ["C", 0.0, 0.3333, 0.4575], ["Si", 0.1667, 0.6667, 0.4178], ["Si", 0.3333, 0.0, 0.4178], ["Si", 0.1667, 0.1667, 0.4178], ["Si", 0.3333, 0.5, 0.4178], ["Si", 0.5, 0.8333, 0.4178], ["Si", 0.5, 0.3333, 0.4178], ["Si", 0.6667, 0.6667, 0.4178], ["Si", 0.8333, 0.0, 0.4178], ["Si", 0.6667, 0.1667, 0.4178], ["Si", 0.8333, 0.5, 0.4178], ["Si", 0.0, 0.8333, 0.4178], ["Si", 0.0, 0.3333, 0.4178], ["C", 1.0, 0.5, 0.4047], ["C", 0.1667, 0.8333, 0.4047], ["C", 0.0, 0.0, 0.4047], ["C", 0.1667, 0.3333, 0.4047], ["C", 0.3333, 0.6667, 0.4047], ["C", 0.3333, 0.1667, 0.4047], ["C", 0.5, 0.5, 0.4047], ["C", 0.6667, 0.8333, 0.4047], ["C", 0.5, 1.0, 0.4047], ["C", 0.6667, 0.3333, 0.4047], ["C", 0.8333, 0.6667, 0.4047], ["C", 0.8333, 0.1667, 0.4047], ["Si", 1.0, 0.5, 0.3648], ["Si", 0.1667, 0.8333, 0.3648], ["Si", 0.0, 0.0, 0.3648], ["Si", 0.1667, 0.3333, 0.3648], ["Si", 0.3333, 0.6667, 0.3648], ["Si", 0.3333, 0.1667, 0.3648], ["Si", 0.5, 0.5, 0.3648], ["Si", 0.6667, 0.8333, 0.3648], ["Si", 0.5, 1.0, 0.3648], ["Si", 0.6667, 0.3333, 0.3648], ["Si", 0.8333, 0.6667, 0.3648], ["Si", 0.8333, 0.1667, 0.3648], ["C", 0.1667, 0.6667, 0.3516], ["C", 0.3333, 0.0, 0.3516], ["C", 0.1667, 0.1667, 0.3516], ["C", 0.3333, 0.5, 0.3516], ["C", 0.5, 0.8333, 0.3516], ["C", 0.5, 0.3333, 0.3516], ["C", 0.6667, 0.6667, 0.3516], ["C", 0.8333, 0.0, 0.3516], ["C", 0.6667, 0.1667, 0.3516], ["C", 0.8333, 0.5, 0.3516], ["C", 0.0, 0.8333, 0.3516], ["C", 0.0, 0.3333, 0.3516], ["H", 0.1667, 0.6667, 0.329], ["H", 0.3333, 0.0, 0.329], ["H", 0.1667, 0.1667, 0.329], ["H", 0.3333, 0.5, 0.329], ["H", 0.5, 0.8333, 0.329], ["H", 0.5, 0.3333, 0.329], ["H", 0.6667, 0.6667, 0.329], ["H", 0.8333, 0.0, 0.329], ["H", 0.6667, 0.1667, 0.329], ["H", 0.8333, 0.5, 0.329], ["H", 0.0, 0.8333, 0.329], ["H", 0.0, 0.3333, 0.329], ["Si", 0.9986, 0.506, 0.9999], ["Si", 0.1674, 0.8361, 0.0007], ["Si", 0.0063, 0.0014, 0.9963], ["Si", 0.167, 0.339, 0.9984], ["Si", 0.3333, 0.6722, 0.0011], ["Si", 0.3354, 0.1716, 0.9999], ["Si", 0.5003, 0.5049, 0.0005], ["Si", 0.6685, 0.8412, 0.9982], ["Si", 0.5004, 0.0055, 0.0023], ["Si", 0.666, 0.3382, 0.9993], ["Si", 0.8332, 0.6685, 0.9999], ["Si", 0.8323, 0.1697, 0.9997], ["C", 0.1657, 0.6688, 0.0141], ["C", 0.3331, 0.0035, 0.0142], ["C", 0.1669, 0.171, 0.0116], ["C", 0.3325, 0.504, 0.0132], ["C", 0.5016, 0.8373, 0.0133], ["C", 0.5012, 0.3381, 0.0135], ["C", 0.6682, 0.6735, 0.0124], ["C", 0.838, 0.004, 0.0114], ["C", 0.6677, 0.1716, 0.0136], ["C", 0.8325, 0.5021, 0.0132], ["C", 0.0003, 0.8356, 0.0127], ["C", 0.9991, 0.3374, 0.0121], ["Si", 0.1662, 0.6667, 0.0533], ["Si", 0.3331, 0.0006, 0.0533], ["Si", 0.1662, 0.1673, 0.052], ["Si", 0.3327, 0.5002, 0.0529], ["Si", 0.5005, 0.8337, 0.0531], ["Si", 0.5002, 0.334, 0.0529], ["Si", 0.6672, 0.6685, 0.0525], ["Si", 0.8348, 0.0005, 0.052], ["Si", 0.6671, 0.1679, 0.0531], ["Si", 0.8332, 0.5002, 0.0529], ["Si", 0.9999, 0.8341, 0.0525], ["Si", 0.9999, 0.3339, 0.0524], ["C", 0.1667, 0.5, 0.0661], ["C", 0.3333, 0.8333, 0.0661], ["C", 0.1667, 1.0, 0.0661], ["C", 0.3333, 0.3333, 0.0661], ["C", 0.5, 0.6667, 0.0661], ["C", 0.5, 0.1667, 0.0661], ["C", 0.6667, 0.5, 0.0661], ["C", 0.8333, 0.8333, 0.0661], ["C", 0.6667, 1.0, 0.0661], ["C", 0.8333, 0.3333, 0.0661], ["C", 0.0, 0.6667, 0.0661], ["C", 0.0, 0.1667, 0.0661], ["Si", 0.1667, 0.5, 0.106], ["Si", 0.3333, 0.8333, 0.106], ["Si", 0.1667, 1.0, 0.106], ["Si", 0.3333, 0.3333, 0.106], ["Si", 0.5, 0.6667, 0.106], ["Si", 0.5, 0.1667, 0.106], ["Si", 0.6667, 0.5, 0.106], ["Si", 0.8333, 0.8333, 0.106], ["Si", 0.6667, 1.0, 0.106], ["Si", 0.8333, 0.3333, 0.106], ["Si", 0.0, 0.6667, 0.106], ["Si", 0.0, 0.1667, 0.106], ["C", 0.1667, 0.6667, 0.1193], ["C", 0.3333, 0.0, 0.1193], ["C", 0.1667, 0.1667, 0.1193], ["C", 0.3333, 0.5, 0.1193], ["C", 0.5, 0.8333, 0.1193], ["C", 0.5, 0.3333, 0.1193], ["C", 0.6667, 0.6667, 0.1193], ["C", 0.8333, 0.0, 0.1193], ["C", 0.6667, 0.1667, 0.1193], ["C", 0.8333, 0.5, 0.1193], ["C", 0.0, 0.8333, 0.1193], ["C", 0.0, 0.3333, 0.1193], ["Si", 0.1667, 0.6667, 0.159], ["Si", 0.3333, 0.0, 0.159], ["Si", 0.1667, 0.1667, 0.159], ["Si", 0.3333, 0.5, 0.159], ["Si", 0.5, 0.8333, 0.159], ["Si", 0.5, 0.3333, 0.159], ["Si", 0.6667, 0.6667, 0.159], ["Si", 0.8333, 0.0, 0.159], ["Si", 0.6667, 0.1667, 0.159], ["Si", 0.8333, 0.5, 0.159], ["Si", 0.0, 0.8333, 0.159], ["Si", 0.0, 0.3333, 0.159], ["C", 1.0, 0.5, 0.1721], ["C", 0.1667, 0.8333, 0.1721], ["C", 0.0, 0.0, 0.1721], ["C", 0.1667, 0.3333, 0.1721], ["C", 0.3333, 0.6667, 0.1721], ["C", 0.3333, 0.1667, 0.1721], ["C", 0.5, 0.5, 0.1721], ["C", 0.6667, 0.8333, 0.1721], ["C", 0.5, 1.0, 0.1721], ["C", 0.6667, 0.3333, 0.1721], ["C", 0.8333, 0.6667, 0.1721], ["C", 0.8333, 0.1667, 0.1721], ["Si", 1.0, 0.5, 0.212], ["Si", 0.1667, 0.8333, 0.212], ["Si", 0.0, 0.0, 0.212], ["Si", 0.1667, 0.3333, 0.212], ["Si", 0.3333, 0.6667, 0.212], ["Si", 0.3333, 0.1667, 0.212], ["Si", 0.5, 0.5, 0.212], ["Si", 0.6667, 0.8333, 0.212], ["Si", 0.5, 1.0, 0.212], ["Si", 0.6667, 0.3333, 0.212], ["Si", 0.8333, 0.6667, 0.212], ["Si", 0.8333, 0.1667, 0.212], ["C", 0.1667, 0.6667, 0.2253], ["C", 0.3333, 0.0, 0.2253], ["C", 0.1667, 0.1667, 0.2253], ["C", 0.3333, 0.5, 0.2253], ["C", 0.5, 0.8333, 0.2253], ["C", 0.5, 0.3333, 0.2253], ["C", 0.6667, 0.6667, 0.2253], ["C", 0.8333, 0.0, 0.2253], ["C", 0.6667, 0.1667, 0.2253], ["C", 0.8333, 0.5, 0.2253], ["C", 0.0, 0.8333, 0.2253], ["C", 0.0, 0.3333, 0.2253], ["H", 0.1667, 0.6667, 0.2478], ["H", 0.3333, 0.0, 0.2478], ["H", 0.1667, 0.1667, 0.2478], ["H", 0.3333, 0.5, 0.2478], ["H", 0.5, 0.8333, 0.2478], ["H", 0.5, 0.3333, 0.2478], ["H", 0.6667, 0.6667, 0.2478], ["H", 0.8333, 0.0, 0.2478], ["H", 0.6667, 0.1667, 0.2478], ["H", 0.8333, 0.5, 0.2478], ["H", 0.0, 0.8333, 0.2478], ["H", 0.0, 0.3333, 0.2478], ["O", 0.1705, 0.3398, 0.6117], ["O", 0.8438, 0.1775, 0.6094], ["O", 0.4174, 0.3938, 0.8633], ["Ga", 0.253, 0.4033, 0.8528], ["O", 0.4106, 0.951, 0.7145], ["O", 0.8313, 0.6522, 0.9658], ["O", 0.3588, 0.8298, 0.6599], ["O", 0.4778, 0.3169, 0.917], ["Ga", 0.336, 0.8602, 0.9476], ["O", 0.53, 0.5747, 0.7065], ["Nb", 0.6859, 0.021, 0.9384], ["O", 0.3093, 0.995, 0.9233], ["Ga", 0.1678, 0.514, 0.949], ["O", 0.2102, 0.5851, 0.9131], ["Ga", 0.6589, 0.6214, 0.6366], ["O", 0.0048, 0.5196, 0.9645], ["Ga", 0.1117, 0.9703, 0.9309], ["O", 0.2038, 0.5743, 0.7869], ["O", 0.8103, 0.0513, 0.9099], ["Nb", 0.8961, 0.6169, 0.7295], ["O", 0.4924, 0.5043, 0.6109], ["O", 0.9639, 0.5182, 0.7042], ["O", 0.3487, 0.856, 0.7658], ["O", 0.049, 0.8379, 0.8541], ["O", 0.176, 0.8501, 0.6126], ["O", 0.3222, 0.6819, 0.9661], ["Ga", 0.1644, 0.1806, 0.6384], ["O", 0.1509, 0.0266, 0.6592], ["O", 0.0781, 0.3174, 0.8739], ["O", 0.8402, 0.739, 0.7154], ["O", 0.2993, 0.59, 0.8627], ["O", 0.0994, 0.7582, 0.6712], ["Nb", 0.6917, 0.8754, 0.8365], ["Ga", 0.5384, 0.3418, 0.7518], ["Ga", 0.1458, 0.6199, 0.6802], ["O", 0.0475, 0.6006, 0.8585], ["O", 0.0956, 0.0675, 0.9007], ["O", 0.0157, 0.7625, 0.9193], ["Ga", 0.7292, 0.059, 0.7212], ["O", 0.3299, 0.1803, 0.6131], ["Nb", 0.9678, 0.3268, 0.6365], ["O", 0.4987, 0.6643, 0.652], ["O", 0.6763, 0.8444, 0.6104], ["O", 0.6613, 0.3392, 0.9648], ["Ga", 0.8408, 0.9669, 0.6395], ["Ga", 0.458, 0.4111, 0.6868], ["O", 0.5234, 0.1847, 0.7746], ["Ga", 0.0616, 0.4835, 0.8853], ["O", 0.6405, 0.0093, 0.757], ["Nb", 0.8942, 0.672, 0.8399], ["O", 0.8069, 0.6553, 0.6119], ["O", 0.7808, 0.7887, 0.6602], ["Ga", 0.3274, 0.5067, 0.6358], ["Ga", 0.8629, 0.317, 0.6993], ["O", 0.8565, 0.0257, 0.8521], ["O", 0.6475, 0.3114, 0.6108], ["Ga", 0.1978, 0.7915, 0.8539], ["Nb", 0.3959, 0.5455, 0.79], ["Ga", 0.4987, 0.1959, 0.945], ["Nb", 0.4227, 0.7887, 0.7283], ["O", 0.5006, 0.0096, 0.9673], ["Nb", 0.2294, 0.9153, 0.6499], ["O", 0.6802, 0.9783, 0.6559], ["Nb", 0.5623, 0.3749, 0.8788], ["Ga", 0.9708, 0.1116, 0.8853], ["O", 0.987, 0.163, 0.652], ["O", 0.475, 0.8557, 0.9222], ["O", 0.2634, 0.8433, 0.8166], ["O", 0.2651, 0.3999, 0.815], ["O", 0.5124, 0.1889, 0.8692], ["O", 0.59, 0.8093, 0.869], ["O", 0.8408, 0.3287, 0.6612], ["O", 0.6001, 0.1338, 0.9199], ["O", 0.4935, 0.5153, 0.967], ["Ga", 0.6865, 0.7401, 0.6951], ["O", 0.3436, 0.1707, 0.966], ["O", 0.4326, 0.1157, 0.6614], ["O", 0.7883, 0.7632, 0.8288], ["O", 0.6712, 0.1956, 0.7101], ["O", 0.7138, 0.5443, 0.9124], ["O", 0.3462, 0.6651, 0.6109], ["O", 0.967, 0.6413, 0.8061], ["O", 0.4784, 0.5912, 0.9098], ["O", 0.4359, 0.6732, 0.7565], ["O", 0.2712, 0.6483, 0.709], ["O", 0.7374, 0.4674, 0.746], ["O", 0.6672, 0.8659, 0.9637], ["O", 0.5972, 0.4438, 0.6584], ["Ga", 0.5489, 0.5026, 0.9333], ["Nb", 0.8892, 0.5852, 0.9325], ["O", 0.1747, 0.8356, 0.9665], ["O", 0.8117, 0.1598, 0.9649], ["O", 0.3592, 0.8623, 0.8749], ["O", 0.3114, 0.3472, 0.6588], ["O", 0.9957, 0.0107, 0.6122], ["Nb", 0.5129, 0.8473, 0.6385], ["Ga", 0.443, 0.0337, 0.8942], ["Ga", 0.4842, 0.1308, 0.6991], ["O", 0.9185, 0.4529, 0.9108], ["O", 0.9915, 0.4748, 0.61], ["O", 0.6111, 0.9823, 0.8151], ["O", 0.4555, 0.2772, 0.7151], ["O", 0.4945, 0.9749, 0.6106], ["O", 0.1654, 0.3576, 0.9641], ["Ga", 0.5075, 0.275, 0.6362], ["O", 0.7344, 0.5017, 0.8572], ["O", 0.0554, 0.7188, 0.753], ["O", 0.1498, 0.4881, 0.6558], ["O", 0.5261, 0.6881, 0.8125], ["Nb", 0.1572, 0.7127, 0.7876], ["Nb", 0.5192, 0.0127, 0.7831], ["Nb", 0.4159, 0.7015, 0.8928], ["O", 0.4699, 0.4386, 0.7724], ["O", 0.9138, 0.1943, 0.7151], ["O", 0.6233, 0.8648, 0.7107], ["O", 0.019, 0.9931, 0.9624]]}, "structure_after_r2scan": {"lattice_angstrom": [[9.228, 5.328, 0.0], [-9.228, 5.328, 0.0], [0.0, 0.0, 47.509]], "sites_fractional": [["Si", 0.9985, 0.4963, 0.5763], ["Si", 0.167, 0.8339, 0.5778], ["Si", 0.998, 0.9985, 0.5775], ["Si", 0.1673, 0.3329, 0.5762], ["Si", 0.3356, 0.6652, 0.5768], ["Si", 0.3339, 0.1683, 0.5776], ["Si", 0.4998, 0.4999, 0.5763], ["Si", 0.6692, 0.8334, 0.5758], ["Si", 0.5005, 0.9954, 0.5767], ["Si", 0.6638, 0.3282, 0.5772], ["Si", 0.8281, 0.6616, 0.5782], ["Si", 0.8341, 0.1664, 0.5754], ["C", 0.1672, 0.6668, 0.5649], ["C", 0.3341, 0.0007, 0.5647], ["C", 0.1663, 0.1649, 0.5644], ["C", 0.3325, 0.4983, 0.5633], ["C", 0.5006, 0.8309, 0.5631], ["C", 0.4993, 0.3326, 0.5638], ["C", 0.6659, 0.6655, 0.5633], ["C", 0.8345, 0.9996, 0.5631], ["C", 0.6656, 0.1634, 0.5635], ["C", 0.8317, 0.497, 0.5643], ["C", 0.9984, 0.8308, 0.5651], ["C", 0.0017, 0.3324, 0.5627], ["Si", 0.1667, 0.6669, 0.5243], ["Si", 0.3335, 0.0004, 0.5243], ["Si", 0.1666, 0.1662, 0.5241], ["Si", 0.3332, 0.4997, 0.5237], ["Si", 0.5001, 0.8328, 0.5237], ["Si", 0.4998, 0.3331, 0.524], ["Si", 0.6665, 0.6663, 0.5238], ["Si", 0.8336, 0.9998, 0.5236], ["Si", 0.6663, 0.1659, 0.5238], ["Si", 0.8327, 0.4994, 0.5243], ["Si", 0.9995, 0.8326, 0.5246], ["Si", 0.0004, 0.3332, 0.5234], ["C", 0.1667, 0.5, 0.5107], ["C", 0.3333, 0.8333, 0.5107], ["C", 0.1667, 1.0, 0.5107], ["C", 0.3333, 0.3333, 0.5107], ["C", 0.5, 0.6667, 0.5107], ["C", 0.5, 0.1667, 0.5107], ["C", 0.6667, 0.5, 0.5107], ["C", 0.8333, 0.8333, 0.5107], ["C", 0.6667, 1.0, 0.5107], ["C", 0.8333, 0.3333, 0.5107], ["C", 0.0, 0.6667, 0.5107], ["C", 0.0, 0.1667, 0.5107], ["Si", 0.1667, 0.5, 0.4708], ["Si", 0.3333, 0.8333, 0.4708], ["Si", 0.1667, 1.0, 0.4708], ["Si", 0.3333, 0.3333, 0.4708], ["Si", 0.5, 0.6667, 0.4708], ["Si", 0.5, 0.1667, 0.4708], ["Si", 0.6667, 0.5, 0.4708], ["Si", 0.8333, 0.8333, 0.4708], ["Si", 0.6667, 1.0, 0.4708], ["Si", 0.8333, 0.3333, 0.4708], ["Si", 0.0, 0.6667, 0.4708], ["Si", 0.0, 0.1667, 0.4708], ["C", 0.1667, 0.6667, 0.4575], ["C", 0.3333, 0.0, 0.4575], ["C", 0.1667, 0.1667, 0.4575], ["C", 0.3333, 0.5, 0.4575], ["C", 0.5, 0.8333, 0.4575], ["C", 0.5, 0.3333, 0.4575], ["C", 0.6667, 0.6667, 0.4575], ["C", 0.8333, 0.0, 0.4575], ["C", 0.6667, 0.1667, 0.4575], ["C", 0.8333, 0.5, 0.4575], ["C", 0.0, 0.8333, 0.4575], ["C", 0.0, 0.3333, 0.4575], ["Si", 0.1667, 0.6667, 0.4178], ["Si", 0.3333, 0.0, 0.4178], ["Si", 0.1667, 0.1667, 0.4178], ["Si", 0.3333, 0.5, 0.4178], ["Si", 0.5, 0.8333, 0.4178], ["Si", 0.5, 0.3333, 0.4178], ["Si", 0.6667, 0.6667, 0.4178], ["Si", 0.8333, 0.0, 0.4178], ["Si", 0.6667, 0.1667, 0.4178], ["Si", 0.8333, 0.5, 0.4178], ["Si", 0.0, 0.8333, 0.4178], ["Si", 0.0, 0.3333, 0.4178], ["C", 1.0, 0.5, 0.4047], ["C", 0.1667, 0.8333, 0.4047], ["C", 0.0, 0.0, 0.4047], ["C", 0.1667, 0.3333, 0.4047], ["C", 0.3333, 0.6667, 0.4047], ["C", 0.3333, 0.1667, 0.4047], ["C", 0.5, 0.5, 0.4047], ["C", 0.6667, 0.8333, 0.4047], ["C", 0.5, 1.0, 0.4047], ["C", 0.6667, 0.3333, 0.4047], ["C", 0.8333, 0.6667, 0.4047], ["C", 0.8333, 0.1667, 0.4047], ["Si", 1.0, 0.5, 0.3648], ["Si", 0.1667, 0.8333, 0.3648], ["Si", 0.0, 0.0, 0.3648], ["Si", 0.1667, 0.3333, 0.3648], ["Si", 0.3333, 0.6667, 0.3648], ["Si", 0.3333, 0.1667, 0.3648], ["Si", 0.5, 0.5, 0.3648], ["Si", 0.6667, 0.8333, 0.3648], ["Si", 0.5, 1.0, 0.3648], ["Si", 0.6667, 0.3333, 0.3648], ["Si", 0.8333, 0.6667, 0.3648], ["Si", 0.8333, 0.1667, 0.3648], ["C", 0.1667, 0.6667, 0.3516], ["C", 0.3333, 0.0, 0.3516], ["C", 0.1667, 0.1667, 0.3516], ["C", 0.3333, 0.5, 0.3516], ["C", 0.5, 0.8333, 0.3516], ["C", 0.5, 0.3333, 0.3516], ["C", 0.6667, 0.6667, 0.3516], ["C", 0.8333, 0.0, 0.3516], ["C", 0.6667, 0.1667, 0.3516], ["C", 0.8333, 0.5, 0.3516], ["C", 0.0, 0.8333, 0.3516], ["C", 0.0, 0.3333, 0.3516], ["H", 0.1667, 0.6667, 0.329], ["H", 0.3333, 0.0, 0.329], ["H", 0.1667, 0.1667, 0.329], ["H", 0.3333, 0.5, 0.329], ["H", 0.5, 0.8333, 0.329], ["H", 0.5, 0.3333, 0.329], ["H", 0.6667, 0.6667, 0.329], ["H", 0.8333, 0.0, 0.329], ["H", 0.6667, 0.1667, 0.329], ["H", 0.8333, 0.5, 0.329], ["H", 0.0, 0.8333, 0.329], ["H", 0.0, 0.3333, 0.329], ["Si", 0.9981, 0.5031, 0.0005], ["Si", 0.1666, 0.8339, 0.0011], ["Si", 0.005, 0.9982, 0.9967], ["Si", 0.1661, 0.3355, 0.9988], ["Si", 0.3322, 0.6689, 0.0014], ["Si", 0.3346, 0.1688, 0.0001], ["Si", 0.4993, 0.502, 0.0003], ["Si", 0.6675, 0.8379, 0.9988], ["Si", 0.4993, 0.0022, 0.0025], ["Si", 0.665, 0.3353, 0.9995], ["Si", 0.8327, 0.6654, 0.9998], ["Si", 0.8314, 0.1671, 0.0], ["C", 0.1653, 0.6668, 0.0141], ["C", 0.3326, 0.0012, 0.0142], ["C", 0.1662, 0.1681, 0.0117], ["C", 0.3323, 0.5015, 0.0131], ["C", 0.5005, 0.8345, 0.0134], ["C", 0.5004, 0.336, 0.0134], ["C", 0.6677, 0.6706, 0.0122], ["C", 0.8371, 0.0017, 0.0115], ["C", 0.6667, 0.1691, 0.0135], ["C", 0.8317, 0.4995, 0.0133], ["C", 0.9992, 0.8326, 0.0128], ["C", 0.9983, 0.3346, 0.0123], ["Si", 0.166, 0.6664, 0.0534], ["Si", 0.3329, 0.0002, 0.0534], ["Si", 0.1662, 0.1668, 0.0521], ["Si", 0.3328, 0.4998, 0.0529], ["Si", 0.5002, 0.8331, 0.0532], ["Si", 0.5001, 0.3337, 0.0529], ["Si", 0.6671, 0.6679, 0.0525], ["Si", 0.8346, 0.0001, 0.0521], ["Si", 0.6668, 0.1676, 0.0532], ["Si", 0.8329, 0.4996, 0.053], ["Si", 0.9996, 0.8334, 0.0526], ["Si", 0.9995, 0.3333, 0.0526], ["C", 0.1667, 0.5, 0.0661], ["C", 0.3333, 0.8333, 0.0661], ["C", 0.1667, 1.0, 0.0661], ["C", 0.3333, 0.3333, 0.0661], ["C", 0.5, 0.6667, 0.0661], ["C", 0.5, 0.1667, 0.0661], ["C", 0.6667, 0.5, 0.0661], ["C", 0.8333, 0.8333, 0.0661], ["C", 0.6667, 1.0, 0.0661], ["C", 0.8333, 0.3333, 0.0661], ["C", 0.0, 0.6667, 0.0661], ["C", 0.0, 0.1667, 0.0661], ["Si", 0.1667, 0.5, 0.106], ["Si", 0.3333, 0.8333, 0.106], ["Si", 0.1667, 1.0, 0.106], ["Si", 0.3333, 0.3333, 0.106], ["Si", 0.5, 0.6667, 0.106], ["Si", 0.5, 0.1667, 0.106], ["Si", 0.6667, 0.5, 0.106], ["Si", 0.8333, 0.8333, 0.106], ["Si", 0.6667, 1.0, 0.106], ["Si", 0.8333, 0.3333, 0.106], ["Si", 0.0, 0.6667, 0.106], ["Si", 0.0, 0.1667, 0.106], ["C", 0.1667, 0.6667, 0.1193], ["C", 0.3333, 0.0, 0.1193], ["C", 0.1667, 0.1667, 0.1193], ["C", 0.3333, 0.5, 0.1193], ["C", 0.5, 0.8333, 0.1193], ["C", 0.5, 0.3333, 0.1193], ["C", 0.6667, 0.6667, 0.1193], ["C", 0.8333, 0.0, 0.1193], ["C", 0.6667, 0.1667, 0.1193], ["C", 0.8333, 0.5, 0.1193], ["C", 0.0, 0.8333, 0.1193], ["C", 0.0, 0.3333, 0.1193], ["Si", 0.1667, 0.6667, 0.159], ["Si", 0.3333, 0.0, 0.159], ["Si", 0.1667, 0.1667, 0.159], ["Si", 0.3333, 0.5, 0.159], ["Si", 0.5, 0.8333, 0.159], ["Si", 0.5, 0.3333, 0.159], ["Si", 0.6667, 0.6667, 0.159], ["Si", 0.8333, 0.0, 0.159], ["Si", 0.6667, 0.1667, 0.159], ["Si", 0.8333, 0.5, 0.159], ["Si", 0.0, 0.8333, 0.159], ["Si", 0.0, 0.3333, 0.159], ["C", 1.0, 0.5, 0.1721], ["C", 0.1667, 0.8333, 0.1721], ["C", 0.0, 0.0, 0.1721], ["C", 0.1667, 0.3333, 0.1721], ["C", 0.3333, 0.6667, 0.1721], ["C", 0.3333, 0.1667, 0.1721], ["C", 0.5, 0.5, 0.1721], ["C", 0.6667, 0.8333, 0.1721], ["C", 0.5, 1.0, 0.1721], ["C", 0.6667, 0.3333, 0.1721], ["C", 0.8333, 0.6667, 0.1721], ["C", 0.8333, 0.1667, 0.1721], ["Si", 1.0, 0.5, 0.212], ["Si", 0.1667, 0.8333, 0.212], ["Si", 0.0, 0.0, 0.212], ["Si", 0.1667, 0.3333, 0.212], ["Si", 0.3333, 0.6667, 0.212], ["Si", 0.3333, 0.1667, 0.212], ["Si", 0.5, 0.5, 0.212], ["Si", 0.6667, 0.8333, 0.212], ["Si", 0.5, 1.0, 0.212], ["Si", 0.6667, 0.3333, 0.212], ["Si", 0.8333, 0.6667, 0.212], ["Si", 0.8333, 0.1667, 0.212], ["C", 0.1667, 0.6667, 0.2253], ["C", 0.3333, 0.0, 0.2253], ["C", 0.1667, 0.1667, 0.2253], ["C", 0.3333, 0.5, 0.2253], ["C", 0.5, 0.8333, 0.2253], ["C", 0.5, 0.3333, 0.2253], ["C", 0.6667, 0.6667, 0.2253], ["C", 0.8333, 0.0, 0.2253], ["C", 0.6667, 0.1667, 0.2253], ["C", 0.8333, 0.5, 0.2253], ["C", 0.0, 0.8333, 0.2253], ["C", 0.0, 0.3333, 0.2253], ["H", 0.1667, 0.6667, 0.2478], ["H", 0.3333, 0.0, 0.2478], ["H", 0.1667, 0.1667, 0.2478], ["H", 0.3333, 0.5, 0.2478], ["H", 0.5, 0.8333, 0.2478], ["H", 0.5, 0.3333, 0.2478], ["H", 0.6667, 0.6667, 0.2478], ["H", 0.8333, 0.0, 0.2478], ["H", 0.6667, 0.1667, 0.2478], ["H", 0.8333, 0.5, 0.2478], ["H", 0.0, 0.8333, 0.2478], ["H", 0.0, 0.3333, 0.2478], ["O", 0.173, 0.3379, 0.612], ["O", 0.847, 0.1761, 0.6097], ["O", 0.414, 0.3784, 0.8638], ["Ga", 0.251, 0.3888, 0.8531], ["O", 0.4203, 0.9479, 0.7161], ["O", 0.8301, 0.6446, 0.9656], ["O", 0.3653, 0.8286, 0.6607], ["O", 0.4733, 0.3047, 0.9172], ["Ga", 0.3349, 0.852, 0.948], ["O", 0.5383, 0.5671, 0.7069], ["Nb", 0.6862, 0.0149, 0.9392], ["O", 0.307, 0.9837, 0.9237], ["Ga", 0.1647, 0.5064, 0.9495], ["O", 0.2092, 0.571, 0.9132], ["Ga", 0.6626, 0.6176, 0.6363], ["O", 0.0037, 0.5143, 0.965], ["Ga", 0.1094, 0.9544, 0.9325], ["O", 0.2077, 0.5646, 0.7873], ["O", 0.8089, 0.04, 0.9106], ["Nb", 0.9034, 0.6125, 0.7294], ["O", 0.4943, 0.5009, 0.6111], ["O", 0.975, 0.5136, 0.7052], ["O", 0.3562, 0.8497, 0.7674], ["O", 0.0387, 0.8137, 0.8554], ["O", 0.1772, 0.8459, 0.6128], ["O", 0.3193, 0.676, 0.9662], ["Ga", 0.1671, 0.175, 0.6383], ["O", 0.1542, 0.0211, 0.6594], ["O", 0.0759, 0.2998, 0.8746], ["O", 0.8469, 0.7327, 0.7149], ["O", 0.296, 0.5744, 0.8631], ["O", 0.1073, 0.7555, 0.6722], ["Nb", 0.6917, 0.8614, 0.8364], ["Ga", 0.5455, 0.3366, 0.7517], ["Ga", 0.1557, 0.6176, 0.6804], ["O", 0.0401, 0.5779, 0.8591], ["O", 0.09, 0.0469, 0.9018], ["O", 0.0148, 0.7472, 0.9201], ["Ga", 0.7364, 0.0517, 0.7206], ["O", 0.3314, 0.1779, 0.6133], ["Nb", 0.974, 0.326, 0.6361], ["O", 0.5028, 0.6613, 0.6524], ["O", 0.6795, 0.8424, 0.6106], ["O", 0.6604, 0.3348, 0.9648], ["Ga", 0.8445, 0.9644, 0.6392], ["Ga", 0.4623, 0.4044, 0.6868], ["O", 0.5355, 0.18, 0.7737], ["Ga", 0.0571, 0.4641, 0.8862], ["O", 0.6471, 0.9972, 0.7565], ["Nb", 0.8879, 0.6504, 0.8397], ["O", 0.8099, 0.653, 0.6119], ["O", 0.7855, 0.785, 0.6599], ["Ga", 0.3335, 0.5031, 0.6356], ["Ga", 0.8727, 0.3126, 0.6996], ["O", 0.8545, 0.0077, 0.8531], ["O", 0.6498, 0.3099, 0.611], ["Ga", 0.1882, 0.769, 0.8552], ["Nb", 0.3958, 0.5334, 0.7901], ["Ga", 0.4976, 0.1872, 0.9455], ["Nb", 0.432, 0.7838, 0.7289], ["O", 0.4993, 0.0036, 0.9673], ["Nb", 0.2334, 0.9113, 0.6499], ["O", 0.6848, 0.9742, 0.656], ["Nb", 0.5584, 0.3585, 0.8792], ["Ga", 0.9684, 0.0944, 0.8863], ["O", 0.9919, 0.1609, 0.6523], ["O", 0.473, 0.8458, 0.9221], ["O", 0.2542, 0.8247, 0.8182], ["O", 0.2676, 0.3881, 0.8153], ["O", 0.5075, 0.1725, 0.8698], ["O", 0.5859, 0.7969, 0.8684], ["O", 0.8514, 0.3288, 0.6619], ["O", 0.5981, 0.1247, 0.9201], ["O", 0.4932, 0.5103, 0.9666], ["Ga", 0.692, 0.7326, 0.6946], ["O", 0.343, 0.1653, 0.9662], ["O", 0.4364, 0.112, 0.6616], ["O", 0.7847, 0.7454, 0.8294], ["O", 0.6792, 0.1877, 0.7094], ["O", 0.7112, 0.5286, 0.9122], ["O", 0.352, 0.6641, 0.6113], ["O", 0.9678, 0.6246, 0.8065], ["O", 0.4824, 0.5842, 0.9096], ["O", 0.4407, 0.666, 0.7568], ["O", 0.2804, 0.6451, 0.7093], ["O", 0.7453, 0.4629, 0.7461], ["O", 0.6656, 0.8609, 0.964], ["O", 0.6014, 0.4401, 0.6583], ["Ga", 0.5476, 0.4912, 0.9333], ["Nb", 0.8853, 0.571, 0.9332], ["O", 0.1742, 0.8333, 0.9667], ["O", 0.8101, 0.1562, 0.965], ["O", 0.3513, 0.8449, 0.8759], ["O", 0.3157, 0.3416, 0.6589], ["O", 0.9992, 0.0096, 0.6123], ["Nb", 0.5162, 0.8448, 0.6383], ["Ga", 0.4394, 0.0183, 0.8949], ["Ga", 0.4909, 0.1242, 0.6992], ["O", 0.918, 0.4376, 0.9122], ["O", 0.9957, 0.4745, 0.6104], ["O", 0.6166, 0.9724, 0.8146], ["O", 0.4639, 0.2715, 0.7151], ["O", 0.4964, 0.9729, 0.611], ["O", 0.163, 0.3512, 0.9645], ["Ga", 0.5092, 0.2714, 0.636], ["O", 0.7299, 0.4815, 0.857], ["O", 0.0591, 0.714, 0.7537], ["O", 0.1576, 0.485, 0.6562], ["O", 0.5246, 0.6745, 0.8128], ["Nb", 0.1598, 0.7026, 0.7881], ["Nb", 0.5298, 0.0076, 0.7826], ["Nb", 0.4133, 0.6895, 0.893], ["O", 0.473, 0.4284, 0.7726], ["O", 0.9218, 0.1899, 0.7161], ["O", 0.6307, 0.857, 0.7108], ["O", 0.0161, 0.986, 0.9628]]}, "definitions": "The barrier for holes is the channel's valence edge less the insulator's, and that for electrons is the insulator's conduction edge less the channel's. By our own rule, the glass's valence edge passes over one filled level for every 20 anions, which in oxides usually puts it 0.2 to 0.7 eV under the highest, and with nitrogen can put it further. Its conduction edge passes over up to as many empty levels that are spread over fewer than ten atoms.", "run_times": ["r²SCAN and HSE06 on the channel's crystal (8 atoms): 8 s on 16 vCPUs (Intel Xeon).", "melt, quench and vibrations of the glass with PET-MAD, 6 runs (110 atoms): 2,118 to 2,703 s each on 4 vCPUs (AMD EPYC).", "r²SCAN relaxation of the glass in the DFT code, 6 runs (110 atoms): 186 to 774 s each on 16 vCPUs (AMD EPYC, Intel Xeon).", "levels of the glass in the DFT code, once with HSE06 and twice with dielectric-dependent PBE0, 6 runs (110 atoms): 382 to 676 s each on 16 vCPUs (AMD EPYC, Intel Xeon).", "melt and quench of the insulator on the channel with PET-MAD, 10 runs (284 atoms): 1,337 to 2,484 s each on 16 vCPUs (AMD EPYC).", "r²SCAN relaxation of the stack in the DFT code, 10 runs (380 atoms): 254 to 841 s each on 16 vCPUs (Intel Xeon)."]}